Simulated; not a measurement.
{"formula": "C26H22Bi2Br6S4", "space_group": "P-1", "property": "one free layer's structure and bands, and the energy to peel it off the crystal", "method": {"name": "r²SCAN+rVV10, with HSE06 for the gap that is marked so", "program": "dft", "known_error": "In our tests its exfoliation energies lay within the wide scatter of measurements for three crystals and 35% under the one measurement for a fourth, the gaps of 11 monolayers were on average a fifth narrower than tunnelling spectra give on a substrate (which itself narrows them), and the ionisation energies of three dichalcogenides were within 0.15 eV of the usual values on a substrate, so that with the narrow gaps their affinities came out 0.4 to 0.6 eV too large, while wide-gap BN's ionisation energy was 1.5 eV too small. Those tests were all without HSE06."}, "notes": ["Here k is in the reciprocal vectors of the layer's cell.", "The layer's other figures leave out spin–orbit coupling.", "The shortest contact between the crystal's layers is H–H.", "The layer was relaxed with about 14 Å of vacuum between its images, keeping its symmetry, and wasn't tested for distortions or unstable vibrations. Its cell is converged to about 0.3% by its stress, with any steps made between relaxations in fixed cells.", "The space group and the ground state are the bulk crystal's, as are the sizes of the errors in the later notes, though their warnings about the method hold for the layer too.", "The remaining notes are on the crystal's structure and ground state.", "Without spin–orbit coupling, the gap in r²SCAN+rVV10 of a compound of Pb, Bi or Po can be far wider than the real one, as it is in PbTe and Bi₂Te₃.", "With spin–orbit coupling a gap in r²SCAN+rVV10 is usually too narrow, so it needn't be nearer the real one than the gap without."], "caution": "Some of these results are doubtful; see the notes after them.", "structure": {"free_layer": {"layer_group_in_its_standard_setting": "p-1", "cell": {"a": 6.904, "b": 18.011, "gamma": 99.68}, "columns": ["element", "x", "y", "height_Å"], "atoms": [["C", 0.821, 0.783, -2.54], ["C", 0.0994, 0.2347, -2.386], ["C", 0.1262, 0.6902, -1.711], ["C", 0.281, 0.6511, -1.572], ["C", 0.881, 0.4932, -1.131], ["C", 0.0335, 0.4529, -1.047], ["C", 0.0803, 0.7371, -0.69], ["C", 0.6546, 0.297, -0.637], ["C", 0.8112, 0.2583, -0.511], ["C", 0.3956, 0.6576, -0.405], ["C", 0.5544, 0.6181, -0.275], ["C", 0.689, 0.5828, -0.181], ["C", 0.8442, 0.5412, -0.086], ["C", 0.1558, 0.4588, 0.086], ["C", 0.311, 0.4172, 0.181], ["C", 0.4456, 0.3819, 0.275], ["C", 0.6044, 0.3424, 0.405], ["C", 0.1888, 0.7417, 0.511], ["C", 0.3454, 0.703, 0.637], ["C", 0.9197, 0.2629, 0.69], ["C", 0.9665, 0.5471, 1.047], ["C", 0.119, 0.5068, 1.131], ["C", 0.719, 0.3489, 1.572], ["C", 0.8738, 0.3098, 1.711], ["C", 0.9006, 0.7653, 2.386], ["C", 0.179, 0.217, 2.54], ["Bi", 0.2133, 0.9369, -0.605], ["Bi", 0.7867, 0.0631, 0.605], ["H", 0.9444, 0.7983, -3.221], ["H", 0.0894, 0.2766, -3.155], ["H", 0.1602, 0.1877, -2.805], ["H", 0.7465, 0.7253, -2.694], ["H", 0.716, 0.8214, -2.663], ["H", 0.0433, 0.6852, -2.633], ["H", 0.3156, 0.6151, -2.374], ["H", 0.7866, 0.4879, -2.003], ["H", 0.0599, 0.4157, -1.853], ["H", 0.1922, 0.2591, -1.565], ["H", 0.5707, 0.2919, -1.558], ["H", 0.4293, 0.7081, 1.558], ["H", 0.8078, 0.7409, 1.565], ["H", 0.9401, 0.5843, 1.853], ["H", 0.2134, 0.5121, 2.003], ["H", 0.6844, 0.3848, 2.374], ["H", 0.9567, 0.3148, 2.633], ["H", 0.284, 0.1786, 2.663], ["H", 0.2535, 0.2747, 2.694], ["H", 0.8398, 0.8123, 2.805], ["H", 0.9106, 0.7234, 3.155], ["H", 0.0556, 0.2018, 3.221], ["S", 0.854, 0.1957, -1.801], ["S", 0.9009, 0.7952, -0.836], ["S", 0.0991, 0.2048, 0.836], ["S", 0.146, 0.8043, 1.801], ["Br", 0.356, 0.883, -2.833], ["Br", 0.921, 0.9925, -2.001], ["Br", 0.4223, 0.0829, -0.97], ["Br", 0.5777, 0.9171, 0.97], ["Br", 0.079, 0.0075, 2.001], ["Br", 0.644, 0.117, 2.833]], "relaxed_in": "r²SCAN+rVV10"}, "bulk_crystal": {"cell": {"a": 6.835, "b": 9.502, "c": 13.503, "alpha": 78.51, "beta": 89.01, "gamma": 71.33}, "sites": [["C", "2i", 0.0641, 0.4582, 0.1022], ["C", "2i", 0.1005, 0.0164, 0.1581], ["C", "2i", 0.0886, 0.5894, 0.9316], ["C", "2i", 0.1082, 0.1956, 0.7976], ["C", "2i", 0.1545, 0.5495, 0.0344], ["C", "2i", 0.1714, 0.308, 0.7339], ["C", "2i", 0.2054, 0.5241, 0.3726], ["C", "2i", 0.1936, 0.1393, 0.896], ["C", "2i", 0.3051, 0.6032, 0.0692], ["C", "2i", 0.3255, 0.3556, 0.7672], ["C", "2i", 0.3441, 0.1895, 0.9302], ["C", "2i", 0.4151, 0.2965, 0.8659], ["C", "2i", 0.4324, 0.6514, 0.0994], ["Bi", "2i", 0.2332, 1.0066, 0.5958], ["H", "2i", 0.0489, 0.902, 0.8715], ["H", "2i", 0.1137, 0.4266, 0.1816], ["H", "2i", 0.1626, 0.6553, 0.8783], ["H", "2i", 0.1883, 0.9641, 0.0993], ["H", "2i", 0.144, 0.0547, 0.946], ["H", "2i", 0.1904, 0.0718, 0.1929], ["H", "2i", 0.23, 0.4028, 0.3857], ["H", "2i", 0.2449, 0.5648, 0.2963], ["H", "2i", 0.2991, 0.548, 0.4274], ["H", "2i", 0.3727, 0.4422, 0.7175], ["H", "2i", 0.4078, 0.1469, 1.0075], ["S", "2i", 0.0709, 0.8691, 0.2566], ["S", "2i", 0.0653, 0.3785, 0.6083], ["Br", "2i", 0.0054, 0.8073, 0.6082], ["Br", "2i", 0.4569, 0.8295, 0.4587], ["Br", "2i", 0.4633, 0.8251, 0.7614]], "relaxed_in": "r²SCAN+rVV10", "starting_structure": "a measured one from the Crystallography Open Database"}}, "values": {"exfoliation_energy_meV_per_Å2": 12.7, "exfoliation_energy_meV_per_atom": 26, "layer_band_gap_eV": 2.11, "layer_gap_is_direct": null, "layer_least_direct_gap_eV": 2.2, "layer_least_direct_gap_at": "Γ", "layer_band_gap_hse06_eV": 2.65, "layer_band_gap_with_spin_orbit_eV": 1.91, "layer_ionisation_energy_eV": 5.39, "layer_electron_affinity_eV": 3.28, "layer_magnetic_order": "none", "layer_thickness_between_outermost_nuclei_Å": 6.44, "layer_strain_when_freed_percent": {"least": -0.2, "greatest": 1.6}, "layer_spacing_in_the_crystal_Å": 6.72, "shortest_contact_between_layers_Å": 2.06}, "ground_state": {"method": "r²SCAN+rVV10", "program": "dft", "energy_above_hull_meV_per_atom": 176, "magnetic_order": "none"}, "notes_on_the_results": {"notes": ["The layer's gap comes out indirect, with its valence top at a point near k = (0.33, 0.33) and its conduction bottom at Γ, but by under 0.1 eV, too little for the method to settle.", "In HSE06, by the DFT code, at the same positions and without spin–orbit coupling, the layer's gap is 2.65 eV, direct or nearly so. The crystal's gap in HSE06 is 2.74 eV.", "In the DFT code's r²SCAN+rVV10, the layer's gap is 1.91 eV with spin–orbit coupling and 2.10 eV without."]}, "run_times": {"this_property": ["r²SCAN+rVV10 single point, 14 runs (60 atoms): from 17 s (3 k-points, cell with vacuum) to 32 s (32 k-points) on 16 vCPUs (AMD EPYC), summing to 5.6 min.", "r²SCAN+rVV10 relaxation in a fixed cell, 10 runs (60 atoms): from 44 s (8 k-points, cell with vacuum, 6 steps) to 3.2 min (8 k-points, cell with vacuum, 24 steps) on 16 vCPUs (AMD EPYC), summing to 18 min.", "r²SCAN+rVV10 single point with band energies, 4 runs (60 atoms, cell with vacuum): from 54 s (6 k-points, bands at 29 k-points) to 75 s (8 k-points, bands at 45 k-points) on 16 vCPUs (AMD EPYC), summing to 4.3 min.", "HSE06 single point with band energies, 2 runs (60 atoms): 52 s (12 k-points, bands at 6 k-points) and 71 s (3 k-points, bands at 2 k-points, cell with vacuum) on 32 vCPUs.", "r²SCAN+rVV10+SOC single point with band energies, 2 runs (60 atoms, 3 k-points, cell with vacuum): 34 s (with a search for the band edges over many further k-points) and 66 s (bands at 13 k-points) on 16 vCPUs (AMD EPYC).", "Together these used 9.0 vCPU-hours."]}}